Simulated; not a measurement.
{"material": "Cr on AlSb(001)", "family": "semiconductors under one contact", "design": {"semiconductor": "AlSb", "face": "(001)", "contact": "Cr"}, "name": "Cr on AlSb(001)", "semiconductor": "AlSb", "semiconductor_face": "(001)", "contact": "Cr", "contact_structure": "bcc", "contact_space_group": "Im-3m", "spin": "none, so any magnetic order is left out", "terminating_element": null, "segregated_element": null, "method": "Periodic cells of alternating semiconductor and contact, each with two interfaces and its own orientation of the contact, which takes the strain. The learned potential PET-MAD chose each cell's endings and arrangement. Our DFT code then relaxed all but the semiconductor's middle in r²SCAN (PAW, 480 eV). A barrier joins r²SCAN's Fermi level to the bulk's HSE06 band edges through the electrostatic potential in that middle, with spin–orbit coupling in the valence edge. It and the interface energy are means of the cell's two interfaces. The interface energy is against the bulk semiconductor and the strained contact, whose strain energy is the learned potential's, at the chemical potentials given, which are in the middle of any range that is left free, and against the pure element for any added atoms. That with no reservoir has each cell at the potentials that favour it least, of those that the two crystals allow. A relaxation has settled once its forces are under 0.12 eV/Å and the next step promises under 0.03 eV, or once they are under 0.35 eV/Å and two steps have gained under 0.03 eV.", "check_against_measurements": {"summary": "The calculated electron barriers were compared with 84 published values, for cleanly laid metals and a few silicides on 16 semiconductors, and their difference between two semiconductors under one contact was 0.42 eV off (root mean square), or 0.38 eV without two partly finished cases. Diamond, SiC, GaN and ZnO were then set aside, as their barriers had been 0.6 to 1.2 eV off in separate checks of changing the contact, and on the other eleven it was 0.30 eV off, against 0.58 eV for predicting none, with barriers that were 0.16 eV too low on average, and nearly 0.4 eV on ZnS, ZnTe and CdTe. The difference between two contacts on one III–V crystal was worse than predicting none, and so was that between two nitrides or other such compounds on Si or Ge. On Ge, counting a later comparison, six of the seven contacts that were calculated under 0.35 eV measure 0.49 to 0.60. The ordered alloys, InAs, GaSb, AlSb, AlP, BP, BAs, BeTe, CdSe, the polar faces of CdS, compound contacts on any of these but Si and Ge, hole barriers, interface energies and the effect of changing the face are unchecked.", "properties": {"electron barrier": {"bar": "missed, with an error in a change of 0.42 eV, against a bar of 0.40 and 1.50 for predicting no change, once two partly finished cases are counted", "least_change_taken_as_resolved": "0.45 eV"}}, "failed": {"a barrier's change between two contacts on one III–V crystal": "an error in a change of 0.22 eV, against a bar of 0.40 and 0.17 for predicting no change", "a barrier's change between two nitrides or other such compounds on Si or Ge": "an error in a change of 0.36 eV, against a bar of 0.40 and 0.26 for predicting no change"}}, "notes": ["every interface is clean and at 0 K; the search lets the outer 3 to 4 Å of each crystal mix, which for a reactive metal can take up most or all of the contact, as that may be only 11 Å thick", "the search is short and can miss the lowest arrangement, and the barriers have no image lowering or band bending", "the k-mesh is shifted to leave out the zone's centre, so states at a band's very edge aren't sampled; a negative barrier means that the Fermi level lies in the band, and its size is rough", "VASP supplied the band edges' small steps from the k-mesh to the true extrema, and the spin–orbit shift"], "electron_barrier_eV": 1.07, "hole_barrier_eV": 0.5, "hse06_band_gap_eV": 1.57, "interface_energy_J_per_m2": 1.52, "interface_energy_with_no_reservoir_J_per_m2": 1.59, "values_are": "means over the cells", "cells_without_a_result": 0, "barrier_standard_error_eV": 0.1, "barrier_standard_error_is": "from these cells' scatter", "chemical_potentials_against_the_elements_eV": {"Al": -0.27, "Sb": -0.27, "Cr": 0.0}, "cells": [{"contact_face": "(310)", "contact_strains_percent": [3.0, -2.3], "area_angstrom2": 38.2, "formula": "Al14Cr41Sb13", "electron_barrier_eV": 1.13, "hole_barrier_eV": 0.44, "interface_energy_J_per_m2": 1.46, "depth_of_the_deepest_atom_whose_bonding_differs_from_the_bulks_angstrom": 4.6, "k_mesh": [4, 4, 1], "largest_force_eV_per_angstrom": 0.136, "relaxation_settled": true, "thickest_mixed_layer_angstrom": 0.0, "contact_atoms": 41, "contact_atoms_over_3.6_angstrom_from_the_semiconductors": 23, "structure_from_the_learned_potential": {"lattice_angstrom": [[4.37, 4.37, 0.0], [-4.37, 4.37, 0.0], [-0.645, -0.191, 31.152]], "species": ["Cr", "Cr", "Cr", "Cr", "Cr", "Cr", "Cr", "Cr", "Cr", "Cr", "Cr", "Cr", "Al", "Al", "Sb", "Sb", "Sb", "Al", "Al", "Sb", "Sb", "Al", "Al", "Sb", "Sb", "Al", "Al", "Sb", "Sb", "Al", "Al", "Sb", "Sb", "Al", "Al", "Sb", "Sb", "Al", "Al", "Cr", "Cr", "Cr", "Cr", "Cr", "Cr", "Cr", "Cr", "Cr", "Cr", "Cr", "Cr", "Cr", "Cr", "Cr", "Cr", "Cr", "Cr", "Cr", "Cr", "Cr", "Cr", "Cr", "Cr", "Cr", "Cr", "Cr", "Cr", "Cr"], "cartesian_positions_angstrom": [[2.194, 2.672, -12.436], [-0.729, 2.67, -12.407], [0.746, 7.04, -12.408], [2.195, 5.294, -11.468], [0.749, 0.929, -11.446], [-0.731, 5.3, -11.445], [-0.696, 7.925, -10.647], [0.712, 3.554, -10.647], [-2.176, 3.513, -10.597], [-2.18, 6.304, -9.782], [0.694, 6.305, -9.713], [-0.678, 1.933, -9.712], [-0.759, 4.408, -8.679], [-3.595, 4.406, -8.68], [2.192, 4.397, -8.592], [-0.041, 2.265, -6.974], [0.043, 6.64, -6.975], [-2.185, 2.185, -5.408], [2.185, 2.185, -5.408], [-2.185, 4.37, -3.863], [2.185, 4.37, -3.863], [0.0, 0.0, -2.318], [0.0, 4.37, -2.318], [0.0, 2.185, -0.772], [0.0, 6.555, -0.772], [2.185, 6.555, 0.772], [2.185, 2.185, 0.772], [-2.185, 4.37, 2.318], [2.185, 4.37, 2.318], [0.0, 0.0, 3.863], [0.0, 4.37, 3.863], [0.0, 2.185, 5.408], [0.0, 6.555, 5.408], [-2.161, 2.36, 7.006], [2.14, 2.042, 7.035], [3.112, 4.406, 8.339], [0.011, 4.083, 8.547], [-2.798, 4.372, 8.667], [0.104, 6.729, 9.691], [1.673, 2.34, 9.738], [-1.523, 2.318, 9.749], [1.608, 4.958, 10.663], [0.078, 0.672, 10.668], [-1.407, 5.02, 10.709], [0.094, 3.282, 11.467], [-2.794, 3.298, 11.5], [2.99, 3.298, 11.552], [0.096, 5.911, 12.406], [-2.834, 5.919, 12.435], [-1.352, 1.552, 12.427], [0.094, 8.549, 13.342], [-1.367, 4.171, 13.344], [1.548, 4.179, 13.337], [1.551, 6.81, 14.23], [0.091, 2.445, 14.224], [-1.365, 6.805, 14.245], [3.006, 5.067, 15.14], [-2.821, 5.064, 15.143], [0.092, 5.07, 15.137], [0.093, 7.7, 16.042], [-1.365, 3.329, 16.043], [1.55, 3.332, 16.038], [1.548, 5.956, 16.953], [0.091, 1.583, 16.954], [-1.364, 5.951, 16.96], [3.007, 4.219, 17.846], [-2.822, 4.214, 17.856], [0.089, 4.219, 17.845]]}, "structure_relaxed_in_r2scan": {"lattice_angstrom": [[4.37, 4.37, 0.0], [-4.37, 4.37, 0.0], [-0.62, -0.252, 31.098]], "species": ["Cr", "Cr", "Cr", "Cr", "Cr", "Cr", "Cr", "Cr", "Cr", "Cr", "Cr", "Cr", "Al", "Al", "Sb", "Sb", "Sb", "Al", "Al", "Sb", "Sb", "Al", "Al", "Sb", "Sb", "Al", "Al", "Sb", "Sb", "Al", "Al", "Sb", "Sb", "Al", "Al", "Sb", "Sb", "Al", "Al", "Cr", "Cr", "Cr", "Cr", "Cr", "Cr", "Cr", "Cr", "Cr", "Cr", "Cr", "Cr", "Cr", "Cr", "Cr", "Cr", "Cr", "Cr", "Cr", "Cr", "Cr", "Cr", "Cr", "Cr", "Cr", "Cr", "Cr", "Cr", "Cr"], "cartesian_positions_angstrom": [[2.194, 2.722, -12.415], [-0.732, 2.714, -12.377], [0.747, 7.087, -12.376], [2.194, 5.356, -11.454], [0.753, 0.998, -11.447], [-0.73, 5.366, -11.445], [-0.71, 7.972, -10.624], [0.724, 3.596, -10.618], [-2.178, 3.563, -10.599], [-2.172, 6.312, -9.827], [0.686, 6.304, -9.698], [-0.671, 1.939, -9.694], [-0.775, 4.432, -8.659], [-3.584, 4.434, -8.662], [2.192, 4.42, -8.551], [-0.046, 2.3, -6.968], [0.045, 6.666, -6.97], [-2.185, 2.185, -5.408], [2.185, 2.185, -5.408], [-2.185, 4.37, -3.863], [2.185, 4.37, -3.863], [0.0, 0.0, -2.318], [0.0, 4.37, -2.318], [0.0, 2.185, -0.772], [0.0, 6.555, -0.772], [2.185, 6.555, 0.772], [2.185, 2.185, 0.772], [-2.185, 4.37, 2.318], [2.185, 4.37, 2.318], [0.0, 0.0, 3.863], [0.0, 4.37, 3.863], [0.0, 2.185, 5.408], [0.0, 6.555, 5.408], [-2.169, 2.337, 7.012], [2.148, 2.032, 7.029], [3.156, 4.415, 8.369], [0.041, 4.103, 8.516], [-2.766, 4.377, 8.688], [0.145, 6.726, 9.731], [1.691, 2.374, 9.751], [-1.48, 2.344, 9.785], [1.608, 4.924, 10.671], [0.094, 0.636, 10.688], [-1.338, 4.974, 10.721], [0.133, 3.219, 11.506], [-2.759, 3.261, 11.542], [3.02, 3.256, 11.565], [0.131, 5.861, 12.418], [-2.8, 5.873, 12.445], [-1.315, 1.504, 12.442], [0.118, 8.497, 13.365], [-1.337, 4.125, 13.344], [1.581, 4.132, 13.34], [1.578, 6.771, 14.234], [0.12, 2.406, 14.227], [-1.337, 6.769, 14.234], [3.035, 5.038, 15.121], [-2.796, 5.04, 15.123], [0.12, 5.044, 15.122], [0.12, 7.668, 16.048], [-1.337, 3.299, 16.035], [1.576, 3.307, 16.03], [1.572, 5.934, 16.938], [0.116, 1.562, 16.935], [-1.34, 5.933, 16.937], [3.037, 4.204, 17.819], [-2.794, 4.195, 17.815], [0.117, 4.203, 17.826]]}}, {"contact_face": "(100)", "contact_strains_percent": [3.0, 3.0], "area_angstrom2": 76.4, "formula": "Al36Cr77Sb33", "electron_barrier_eV": 1.21, "hole_barrier_eV": 0.36, "interface_energy_J_per_m2": 1.48, "k_mesh": [4, 4, 1], "largest_force_eV_per_angstrom": 0.106, "relaxation_settled": true, "thickest_mixed_layer_angstrom": 0.0, "contact_atoms": 77, "contact_atoms_over_3.6_angstrom_from_the_semiconductors": 41, "structure_from_the_learned_potential": {"lattice_angstrom": [[8.74, 0.0, 0.0], [0.0, 8.74, 0.0], [-2.502, 1.065, 36.637]], "species": ["Cr", "Cr", "Cr", "Cr", "Cr", "Cr", "Cr", "Cr", "Cr", "Cr", "Cr", "Cr", "Cr", "Cr", "Cr", "Cr", "Cr", "Cr", "Cr", "Cr", "Cr", "Cr", "Al", "Al", "Al", "Cr", "Al", "Sb", "Sb", "Sb", "Sb", "Sb", "Sb", "Al", "Al", "Al", "Al", "Sb", "Sb", "Sb", "Sb", "Al", "Al", "Al", "Al", "Sb", "Sb", "Sb", "Sb", "Al", "Al", "Al", "Al", "Sb", "Sb", "Sb", "Sb", "Al", "Al", "Al", "Al", "Sb", "Sb", "Sb", "Sb", "Al", "Al", "Al", "Al", "Sb", "Sb", "Sb", "Sb", "Al", "Al", "Al", "Al", "Sb", "Sb", "Sb", "Sb", "Al", "Al", "Sb", "Sb", "Sb", "Al", "Al", "Al", "Al", "Al", "Al", "Cr", "Cr", "Cr", "Cr", "Cr", "Cr", "Cr", "Cr", "Cr", "Cr", "Cr", "Cr", "Cr", "Cr", "Cr", "Cr", "Cr", "Cr", "Cr", "Cr", "Cr", "Cr", "Cr", "Cr", "Cr", "Cr", "Cr", "Cr", "Cr", "Cr", "Cr", "Cr", "Cr", "Cr", "Cr", "Cr", "Cr", "Cr", "Cr", "Cr", "Cr", "Cr", "Cr", "Cr", "Cr", "Cr", "Cr", "Cr", "Cr", "Cr", "Cr", "Cr", "Cr", "Cr"], "cartesian_positions_angstrom": [[3.869, 4.041, -15.377], [0.955, 6.956, -15.316], [6.784, 4.042, -15.294], [0.951, 1.129, -15.289], [3.87, 1.126, -15.278], [6.792, 6.949, -15.254], [6.794, 1.117, -15.252], [3.884, 6.948, -15.262], [0.947, 4.033, -15.241], [2.435, 5.512, -13.987], [5.328, 2.646, -13.942], [5.322, 8.342, -13.943], [2.367, 8.42, -13.923], [2.4, 2.557, -13.91], [5.36, 5.49, -13.877], [8.285, 8.369, -13.837], [8.212, 5.535, -13.828], [8.254, 2.559, -13.821], [3.866, 4.018, -12.734], [6.805, 4.052, -12.579], [1.061, 7.016, -12.573], [1.018, 1.133, -12.533], [3.909, 1.132, -12.48], [6.691, 1.042, -12.458], [1.075, 4.118, -12.453], [6.667, 7.018, -12.432], [3.792, 6.934, -12.4], [5.145, 5.193, -10.8], [8.358, 5.741, -10.773], [8.078, 2.524, -10.719], [2.683, 2.764, -10.647], [1.893, 8.356, -10.329], [6.494, 8.519, -10.033], [4.195, 8.696, -8.685], [8.676, 8.668, -8.427], [7.885, 4.378, -8.274], [5.281, 4.45, -8.145], [4.356, 6.632, -6.944], [4.356, 2.152, -7.05], [0.012, 6.517, -6.882], [0.017, 2.171, -6.955], [6.555, 2.185, -5.408], [6.555, 6.555, -5.408], [2.185, 2.185, -5.408], [2.185, 6.555, -5.408], [6.555, 4.37, -3.863], [6.555, 0.0, -3.863], [2.185, 4.37, -3.863], [2.185, 0.0, -3.863], [0.0, 0.0, -2.318], [0.0, 4.37, -2.318], [4.37, 0.0, -2.318], [4.37, 4.37, -2.318], [0.0, 2.185, -0.772], [0.0, 6.555, -0.772], [4.37, 2.185, -0.772], [4.37, 6.555, -0.772], [2.185, 6.555, 0.772], [2.185, 2.185, 0.772], [6.555, 6.555, 0.772], [6.555, 2.185, 0.772], [2.185, 0.0, 2.318], [2.185, 4.37, 2.318], [6.555, 0.0, 2.318], [6.555, 4.37, 2.318], [4.37, 4.37, 3.863], [4.37, 0.0, 3.863], [0.0, 4.37, 3.863], [0.0, 0.0, 3.863], [4.37, 6.555, 5.408], [4.37, 2.185, 5.408], [0.0, 6.555, 5.408], [0.0, 2.185, 5.408], [6.54, 2.186, 6.924], [6.457, 6.553, 7.035], [2.205, 2.187, 6.96], [2.277, 6.556, 7.009], [6.229, 0.083, 8.514], [6.237, 4.285, 8.516], [2.43, 0.036, 8.546], [2.432, 4.337, 8.547], [8.687, 7.903, 8.946], [8.692, 5.206, 8.949], [5.695, 6.553, 11.165], [8.659, 0.626, 11.259], [8.656, 3.741, 11.264], [2.88, 3.71, 11.324], [2.88, 0.654, 11.323], [5.704, 0.746, 11.328], [5.704, 3.618, 11.331], [8.724, 6.553, 11.463], [2.795, 6.553, 11.575], [4.264, 2.182, 12.86], [1.41, 2.184, 12.89], [7.192, 2.182, 12.905], [4.306, 8.037, 12.976], [4.305, 5.069, 12.977], [7.152, 7.993, 13.013], [7.15, 5.116, 13.016], [1.408, 8.028, 13.046], [1.41, 5.082, 13.046], [5.731, 0.742, 14.231], [5.73, 3.639, 14.232], [2.846, 0.747, 14.239], [2.848, 3.636, 14.242], [8.662, 0.738, 14.246], [8.66, 3.645, 14.248], [5.731, 6.561, 14.266], [8.657, 6.562, 14.268], [2.849, 6.562, 14.288], [1.373, 2.188, 15.694], [4.287, 2.188, 15.698], [7.198, 2.189, 15.696], [4.286, 8.016, 15.733], [4.286, 5.099, 15.731], [7.202, 8.017, 15.731], [7.201, 5.099, 15.734], [1.372, 5.101, 15.74], [1.373, 8.016, 15.746], [8.653, 3.644, 17.082], [8.654, 0.734, 17.082], [8.655, 6.56, 17.083], [5.744, 3.644, 17.081], [5.745, 0.734, 17.085], [5.743, 6.559, 17.104], [2.829, 3.644, 17.079], [2.829, 0.733, 17.072], [2.83, 6.559, 17.1], [7.196, 5.101, 18.55], [7.196, 2.192, 18.522], [7.199, 8.015, 18.527], [4.29, 5.098, 18.535], [4.282, 2.187, 18.54], [4.284, 8.021, 18.544], [1.368, 5.1, 18.509], [1.374, 2.185, 18.526], [1.373, 8.023, 18.542], [5.74, 6.56, 19.951], [5.74, 3.645, 19.946], [5.739, 0.736, 19.955], [2.831, 6.557, 19.937], [2.828, 3.643, 19.914], [2.831, 0.735, 19.901], [8.652, 6.556, 19.892], [8.651, 3.644, 19.921], [8.651, 0.736, 19.918]]}, "structure_relaxed_in_r2scan": {"lattice_angstrom": [[8.74, 0.0, 0.0], [0.0, 8.74, 0.0], [-2.502, 1.053, 36.587]], "species": ["Cr", "Cr", "Cr", "Cr", "Cr", "Cr", "Cr", "Cr", "Cr", "Cr", "Cr", "Cr", "Cr", "Cr", "Cr", "Cr", "Cr", "Cr", "Cr", "Cr", "Cr", "Cr", "Al", "Al", "Al", "Cr", "Al", "Sb", "Sb", "Sb", "Sb", "Sb", "Sb", "Al", "Al", "Al", "Al", "Sb", "Sb", "Sb", "Sb", "Al", "Al", "Al", "Al", "Sb", "Sb", "Sb", "Sb", "Al", "Al", "Al", "Al", "Sb", "Sb", "Sb", "Sb", "Al", "Al", "Al", "Al", "Sb", "Sb", "Sb", "Sb", "Al", "Al", "Al", "Al", "Sb", "Sb", "Sb", "Sb", "Al", "Al", "Al", "Al", "Sb", "Sb", "Sb", "Sb", "Al", "Al", "Sb", "Sb", "Sb", "Al", "Al", "Al", "Al", "Al", "Al", "Cr", "Cr", "Cr", "Cr", "Cr", "Cr", "Cr", "Cr", "Cr", "Cr", "Cr", "Cr", "Cr", "Cr", "Cr", "Cr", "Cr", "Cr", "Cr", "Cr", "Cr", "Cr", "Cr", "Cr", "Cr", "Cr", "Cr", "Cr", "Cr", "Cr", "Cr", "Cr", "Cr", "Cr", "Cr", "Cr", "Cr", "Cr", "Cr", "Cr", "Cr", "Cr", "Cr", "Cr", "Cr", "Cr", "Cr", "Cr", "Cr", "Cr", "Cr", "Cr", "Cr", "Cr"], "cartesian_positions_angstrom": [[3.882, 4.056, -15.388], [0.96, 6.973, -15.333], [6.776, 4.059, -15.314], [0.961, 1.127, -15.325], [3.867, 1.15, -15.304], [6.804, 6.953, -15.281], [6.802, 1.125, -15.256], [3.889, 6.965, -15.27], [0.948, 4.045, -15.23], [2.421, 5.544, -14.013], [5.341, 2.666, -13.949], [5.306, 8.362, -13.974], [2.386, 8.439, -13.944], [2.404, 2.572, -13.942], [5.346, 5.502, -13.878], [8.314, 8.36, -13.838], [8.189, 5.55, -13.841], [8.247, 2.56, -13.828], [3.87, 4.012, -12.753], [6.781, 4.073, -12.628], [1.048, 7.027, -12.606], [1.048, 1.131, -12.59], [3.894, 1.142, -12.495], [6.675, 1.014, -12.477], [1.091, 4.127, -12.454], [6.685, 6.995, -12.453], [3.789, 6.962, -12.402], [5.132, 5.178, -10.817], [8.372, 5.743, -10.792], [8.071, 2.5, -10.774], [2.729, 2.826, -10.65], [1.852, 8.364, -10.319], [6.471, 8.507, -10.058], [4.17, 8.698, -8.682], [8.641, 8.667, -8.435], [7.911, 4.374, -8.301], [5.306, 4.435, -8.186], [4.353, 6.611, -6.967], [4.357, 2.156, -7.054], [0.006, 6.51, -6.892], [0.017, 2.178, -6.963], [6.555, 2.185, -5.408], [6.555, 6.555, -5.408], [2.185, 2.185, -5.408], [2.185, 6.555, -5.408], [6.555, 4.37, -3.863], [6.555, 0.0, -3.863], [2.185, 4.37, -3.863], [2.185, 0.0, -3.863], [0.0, 0.0, -2.318], [0.0, 4.37, -2.318], [4.37, 0.0, -2.318], [4.37, 4.37, -2.318], [0.0, 2.185, -0.772], [0.0, 6.555, -0.772], [4.37, 2.185, -0.772], [4.37, 6.555, -0.772], [2.185, 6.555, 0.772], [2.185, 2.185, 0.772], [6.555, 6.555, 0.772], [6.555, 2.185, 0.772], [2.185, 0.0, 2.318], [2.185, 4.37, 2.318], [6.555, 0.0, 2.318], [6.555, 4.37, 2.318], [4.37, 4.37, 3.863], [4.37, 0.0, 3.863], [0.0, 4.37, 3.863], [0.0, 0.0, 3.863], [4.37, 6.555, 5.408], [4.37, 2.185, 5.408], [0.0, 6.555, 5.408], [0.0, 2.185, 5.408], [6.554, 2.186, 6.931], [6.444, 6.556, 7.037], [2.191, 2.186, 6.958], [2.286, 6.555, 7.009], [6.185, 0.08, 8.527], [6.186, 4.292, 8.529], [2.427, 0.031, 8.557], [2.427, 4.34, 8.558], [8.664, 7.965, 8.994], [8.665, 5.15, 8.995], [5.734, 6.559, 11.215], [8.652, 0.62, 11.308], [8.654, 3.758, 11.311], [2.889, 3.715, 11.381], [2.891, 0.661, 11.38], [5.696, 0.757, 11.38], [5.696, 3.619, 11.381], [8.715, 6.559, 11.502], [2.791, 6.56, 11.602], [4.276, 2.188, 12.954], [1.374, 2.188, 12.946], [7.209, 2.187, 12.975], [4.307, 8.023, 13.042], [4.306, 5.095, 13.043], [7.171, 8.016, 13.102], [7.174, 5.104, 13.101], [1.396, 8.024, 13.094], [1.397, 5.097, 13.093], [5.738, 0.74, 14.285], [5.736, 3.636, 14.274], [2.841, 0.745, 14.259], [2.84, 3.63, 14.277], [8.66, 0.741, 14.283], [8.657, 3.636, 14.281], [5.737, 6.556, 14.301], [8.652, 6.558, 14.318], [2.85, 6.558, 14.341], [1.376, 2.186, 15.722], [4.293, 2.188, 15.734], [7.207, 2.188, 15.718], [4.291, 8.012, 15.755], [4.291, 5.1, 15.754], [7.196, 8.021, 15.757], [7.204, 5.099, 15.777], [1.382, 5.093, 15.749], [1.375, 8.014, 15.766], [8.657, 3.64, 17.08], [8.655, 0.74, 17.08], [8.662, 6.558, 17.084], [5.741, 3.641, 17.087], [5.744, 0.732, 17.104], [5.748, 6.558, 17.1], [2.828, 3.641, 17.088], [2.829, 0.735, 17.06], [2.841, 6.556, 17.117], [7.197, 5.096, 18.55], [7.199, 2.184, 18.49], [7.198, 8.017, 18.504], [4.286, 5.099, 18.51], [4.29, 2.19, 18.528], [4.288, 8.021, 18.521], [1.373, 5.101, 18.481], [1.38, 2.188, 18.507], [1.376, 8.02, 18.53], [5.742, 6.562, 19.912], [5.74, 3.641, 19.911], [5.74, 0.737, 19.924], [2.836, 6.551, 19.91], [2.835, 3.639, 19.88], [2.838, 0.724, 19.844], [8.655, 6.557, 19.846], [8.651, 3.641, 19.877], [8.649, 0.739, 19.872]]}}, {"contact_face": "(100)", "contact_strains_percent": [-2.3, -2.3], "area_angstrom2": 38.2, "formula": "Al18Cr41Sb17", "electron_barrier_eV": 0.88, "hole_barrier_eV": 0.69, "interface_energy_J_per_m2": 1.62, "rough_electron_barriers_at_the_semiconductors_upper_and_lower_faces_from_the_field_in_its_middle_eV": [0.74, 1.02], "k_mesh": [4, 4, 1], "largest_force_eV_per_angstrom": 0.031, "relaxation_settled": true, "thickest_mixed_layer_angstrom": 0.1, "contact_atoms": 41, "contact_atoms_over_3.6_angstrom_from_the_semiconductors": 21, "structure_from_the_learned_potential": {"lattice_angstrom": [[4.37, 4.37, 0.0], [-4.37, 4.37, 0.0], [-0.104, 1.12, 36.843]], "species": ["Cr", "Cr", "Cr", "Cr", "Cr", "Cr", "Cr", "Cr", "Cr", "Cr", "Cr", "Cr", "Al", "Al", "Sb", "Sb", "Sb", "Al", "Al", "Sb", "Sb", "Al", "Al", "Sb", "Sb", "Al", "Al", "Sb", "Sb", "Al", "Al", "Sb", "Sb", "Al", "Al", "Sb", "Sb", "Al", "Al", "Sb", "Sb", "Sb", "Sb", "Al", "Al", "Al", "Cr", "Al", "Cr", "Cr", "Cr", "Cr", "Cr", "Cr", "Cr", "Cr", "Cr", "Cr", "Cr", "Cr", "Cr", "Cr", "Cr", "Cr", "Cr", "Cr", "Cr", "Cr", "Cr", "Cr", "Cr", "Cr", "Cr", "Cr", "Cr", "Cr"], "cartesian_positions_angstrom": [[2.674, 5.384, -15.359], [-3.448, 4.516, -15.348], [0.064, 6.261, -15.331], [-0.83, 3.64, -15.292], [1.796, 2.763, -15.287], [-2.58, 2.772, -13.978], [0.92, 4.517, -13.91], [-1.704, 5.406, -13.903], [3.522, 3.654, -13.898], [0.054, 1.869, -13.842], [2.643, 5.274, -12.616], [-3.329, 4.588, -12.576], [-0.941, 3.545, -12.268], [1.764, 2.762, -12.117], [0.166, 6.343, -12.01], [-2.233, 4.653, -10.053], [2.264, 4.452, -10.037], [0.02, 4.393, -8.572], [0.015, 8.658, -8.455], [-0.008, 2.187, -6.996], [0.008, 6.505, -6.92], [-2.185, 2.185, -5.408], [2.185, 2.185, -5.408], [-2.185, 4.37, -3.863], [2.185, 4.37, -3.863], [0.0, 0.0, -2.318], [0.0, 4.37, -2.318], [0.0, 2.185, -0.772], [0.0, 6.555, -0.772], [2.185, 6.555, 0.772], [2.185, 2.185, 0.772], [-2.185, 4.37, 2.318], [2.185, 4.37, 2.318], [0.0, 0.0, 3.863], [0.0, 4.37, 3.863], [0.0, 2.185, 5.408], [0.0, 6.555, 5.408], [-2.187, 2.199, 6.946], [2.184, 2.193, 7.03], [-2.919, 4.319, 8.438], [2.887, 4.438, 8.46], [-0.134, 3.104, 10.745], [-1.699, 6.444, 11.056], [-2.808, 3.902, 11.203], [3.369, 4.734, 11.222], [0.829, 5.608, 11.431], [0.758, 1.358, 12.897], [-1.764, 2.171, 12.931], [1.666, 3.837, 12.95], [-0.029, 7.413, 12.981], [-0.975, 4.67, 12.985], [-1.803, 6.506, 14.286], [3.458, 4.719, 14.341], [0.783, 5.621, 14.344], [-2.675, 3.925, 14.374], [-0.026, 3.004, 14.438], [-1.807, 2.13, 15.787], [0.822, 1.26, 15.79], [1.695, 3.883, 15.799], [-0.055, 7.379, 15.802], [-0.925, 4.761, 15.808], [0.824, 5.628, 17.214], [-0.055, 3.012, 17.245], [3.445, 4.758, 17.218], [-1.8, 6.505, 17.199], [-2.68, 3.881, 17.222], [-0.056, 7.378, 18.658], [-0.927, 4.758, 18.667], [-1.803, 2.134, 18.648], [1.693, 3.884, 18.668], [0.821, 1.261, 18.654], [3.437, 4.761, 20.087], [-1.802, 6.504, 20.077], [-2.674, 3.883, 20.074], [0.816, 5.633, 20.079], [-0.052, 3.007, 20.102]]}, "structure_relaxed_in_r2scan": {"lattice_angstrom": [[4.37, 4.37, 0.0], [-4.37, 4.37, 0.0], [-0.105, 1.175, 36.801]], "species": ["Cr", "Cr", "Cr", "Cr", "Cr", "Cr", "Cr", "Cr", "Cr", "Cr", "Cr", "Cr", "Al", "Al", "Sb", "Sb", "Sb", "Al", "Al", "Sb", "Sb", "Al", "Al", "Sb", "Sb", "Al", "Al", "Sb", "Sb", "Al", "Al", "Sb", "Sb", "Al", "Al", "Sb", "Sb", "Al", "Al", "Sb", "Sb", "Sb", "Sb", "Al", "Al", "Al", "Cr", "Al", "Cr", "Cr", "Cr", "Cr", "Cr", "Cr", "Cr", "Cr", "Cr", "Cr", "Cr", "Cr", "Cr", "Cr", "Cr", "Cr", "Cr", "Cr", "Cr", "Cr", "Cr", "Cr", "Cr", "Cr", "Cr", "Cr", "Cr", "Cr"], "cartesian_positions_angstrom": [[2.666, 5.304, -15.29], [-3.478, 4.465, -15.27], [0.052, 6.192, -15.245], [-0.866, 3.578, -15.228], [1.774, 2.701, -15.227], [-2.574, 2.715, -13.897], [0.931, 4.444, -13.851], [-1.72, 5.337, -13.81], [3.531, 3.608, -13.808], [0.031, 1.785, -13.767], [2.654, 5.239, -12.516], [-3.315, 4.477, -12.449], [-0.895, 3.489, -12.201], [1.749, 2.676, -12.057], [0.152, 6.276, -11.962], [-2.25, 4.728, -10.002], [2.281, 4.516, -9.978], [0.022, 4.409, -8.569], [0.023, 8.673, -8.409], [-0.011, 2.212, -6.978], [0.008, 6.502, -6.907], [-2.185, 2.185, -5.408], [2.185, 2.185, -5.408], [-2.185, 4.37, -3.863], [2.185, 4.37, -3.863], [0.0, 0.0, -2.318], [0.0, 4.37, -2.318], [0.0, 2.185, -0.772], [0.0, 6.555, -0.772], [2.185, 6.555, 0.772], [2.185, 2.185, 0.772], [-2.185, 4.37, 2.318], [2.185, 4.37, 2.318], [0.0, 0.0, 3.863], [0.0, 4.37, 3.863], [0.0, 2.185, 5.408], [0.0, 6.555, 5.408], [-2.18, 2.196, 6.936], [2.183, 2.198, 7.013], [-2.916, 4.32, 8.426], [2.916, 4.438, 8.446], [-0.171, 3.095, 10.805], [-1.708, 6.427, 11.048], [-2.838, 3.88, 11.227], [3.362, 4.719, 11.238], [0.828, 5.604, 11.406], [0.745, 1.335, 12.914], [-1.784, 2.147, 12.976], [1.654, 3.819, 12.94], [-0.066, 7.365, 13.0], [-1.009, 4.693, 13.018], [-1.832, 6.489, 14.307], [3.432, 4.702, 14.395], [0.758, 5.609, 14.382], [-2.7, 3.912, 14.376], [-0.04, 2.997, 14.45], [-1.838, 2.124, 15.788], [0.796, 1.245, 15.83], [1.659, 3.864, 15.833], [-0.092, 7.373, 15.836], [-0.949, 4.758, 15.849], [0.798, 5.608, 17.249], [-0.077, 3.005, 17.269], [3.43, 4.748, 17.252], [-1.824, 6.5, 17.213], [-2.707, 3.869, 17.249], [-0.07, 7.37, 18.689], [-0.95, 4.749, 18.693], [-1.824, 2.121, 18.68], [1.67, 3.875, 18.696], [0.797, 1.255, 18.685], [3.42, 4.747, 20.112], [-1.823, 6.498, 20.088], [-2.698, 3.874, 20.101], [0.803, 5.626, 20.098], [-0.074, 3.0, 20.124]]}}], "notes_on_the_results": {"notes": ["the search could add or remove atoms at the chemical potentials given, as if from a reservoir, and the interface energy includes what that gained; had the two crystals been their only source, with pure elements left over, the same cells would give 1.59 J/m², or less if those elements reacted in turn"]}, "run_times": ["structure search with the learned potential PET-MAD, 4 runs (68 to 166 atoms): 487 to 891 s each on 16 vCPUs (AMD EPYC).", "r²SCAN relaxation in our DFT code, 3 runs (68 to 146 atoms): 127 to 473 s each on 16 vCPUs (AMD EPYC).", "r²SCAN single point in our DFT code (68 atoms): 220 s on 16 vCPUs (AMD EPYC).", "r²SCAN single point in our DFT code, 2 runs (76 to 146 atoms): 96 to 285 s each on 16 vCPUs (AMD EPYC)."]}